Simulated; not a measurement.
{"molecule": "LuOCl", "what": "The cross section and rate for the ionisation of chlorooxolutetium by electrons, with its polarisability, in the gas", "formula": "ClLuO", "about": "Each species is calculated as one molecule in vacuum, in its lowest form found. Molecules are chosen to fill series, and some have never been made.", "series": ["The ions of MOCl, in the gas"], "method": {"structure": "The lowest form found of the neutral, a singlet, from starts that the learned potential OrbMol-v2 proposed. It was relaxed in ωB97X-D3(BJ), in PySCF.", "cross_section": "The binary-encounter-Bethe (BEB) model of Kim and Rudd (Phys. Rev. A 50, 3954), a formula with no fitted constant, on the binding and kinetic energies of Hartree–Fock orbitals from PySCF 2.15.1. Those are in def2-TZVP. The level with the largest share (58%) of the orbital that ωB97X-D3(BJ)'s ion lacks is moved to ωB97M-V's vertical ionisation energy, as is any that lies above that, and the others keep Hartree–Fock's energies, which are often too deep. The rates depend strongly on those levels, so they're rougher than the peak. It's the total over all the ions that a collision gives, but leaves out excitation followed by autoionisation. Orbitals of like energies are listed together. Atoms beyond Ne have that basis uncontracted, and SBKJC core potentials, after Huo and Kim (Chem. Phys. Lett. 319, 576). Ionisation from those cores is left out. Lu has def2's core potential.", "on_G₀W₀'s_levels": "The same sum, on ωB97X-D3(BJ)'s orbitals in that basis, with their binding energies from PySCF's G₀W₀ (density-fitted, by analytic continuation), and with no level moved. Each estimates a band of the photoelectron spectrum, without spin–orbit coupling, though beyond about 20 eV a real band often breaks up into satellites. Levels that DFT puts deeper than 40 eV only keep DFT's energies, and are marked so. A level's make-up is Löwdin's, in the free atoms' orbitals.", "dipole_and_polarisability": "ωB97M-V without its VV10 term, in PySCF, with all electrons in x2c-TZVPPall and diffuse functions. The polarisability is the electronic part alone, from the dipole in small static fields."}, "checks_against_measurements": ["On 1 measured peak cross section of a transition metal's compound, BEB on Hartree–Fock's levels is off by 0.30 Å² (2.0%), but that is too few to judge. BEB on G₀W₀'s levels is off by 9.7%.", "The rates, and the cross sections away from the peak, aren't checked.", "On 23 measured first photoelectron bands of transition metals' compounds (mostly closed shells), G₀W₀ is off by a mean of 0.25 eV (2.6%) and at most 0.7 eV, which passes the limit of 5% that was set beforehand. Their deeper levels aren't checked.", "On 16 measured polarisabilities (of hydrides, halides, three metallocenes and OsO4), ωB97M-V is off by a mean of 0.31 Å³ (3.6%), which passes the limit of 6% that was set beforehand, as do its trends. It had no case like this one, so this counts as unchecked."], "vertical_ionisation_energy_eV": {"ωB97M-V": 9.17, "PBE0-D3(BJ)": 9.08, "r²SCAN-D4": 9.03, "B2GP-PLYP-D3(BJ)": 9.36, "CCSD(T)": 9.3}, "Hartree–Fock_orbitals_[binding_eV,kinetic_eV,electrons]": [[10.5, 58.1, 2, "moved to the ionisation energy"], [10.6, 58.0, 2], [10.8, 72.0, 2], [11.8, 23.2, 2], [11.9, 28.2, 2], [12.6, 30.9, 2], [23.6, 847.2, 14], [27.7, 22.8, 2], [29.3, 96.9, 2], [38.9, 98.5, 4], [40.1, 88.6, 2], [74.1, 102.9, 2], [180.5, 688.9, 10], [367.9, 289.9, 6], [553.3, 230.5, 2], [556.4, 794.6, 2]], "BEB_cross_section_Å²": {"10 eV": 0.0888, "12 eV": 0.533, "15 eV": 2.06, "20 eV": 4.2, "30 eV": 6.75, "50 eV": 8.89, "70 eV": 9.44, "100 eV": 9.32, "200 eV": 7.75, "500 eV": 4.95, "1000 eV": 3.21}, "its_peak": {"eV": 78, "Å²": 9.47}, "BEB_rate_coefficient_for_Maxwellian_electrons_m³_per_s": {"kT = 2 eV": {"value": 3.3e-16, "with_the_methods'_highest_and_lowest_ionisation_energies": [3.1e-16, 3.4e-16]}, "kT = 3 eV": {"value": 2.5e-15, "with_the_methods'_highest_and_lowest_ionisation_energies": [2.5e-15, 2.6e-15]}, "kT = 5 eV": {"value": 1.5e-14, "with_the_methods'_highest_and_lowest_ionisation_energies": [1.5e-14, 1.5e-14]}, "kT = 10 eV": {"value": 7.1e-14, "with_the_methods'_highest_and_lowest_ionisation_energies": [7.1e-14, 7.2e-14]}}, "on_G₀W₀'s_levels": {"G₀W₀_levels_[binding_eV,kinetic_eV,electrons,make-up]": [[9.4, 79.5, 2, "74% O 2p"], [9.8, 70.0, 4, "77% O 2p"], [11.2, 26.3, 4, "87% Cl 3p"], [11.9, 35.0, 2, "82% Cl 3p"], [15.8, 844.0, 10, "99% Lu 4f"], [16.0, 849.9, 4, "100% Lu 4f"], [23.4, 28.2, 2, "79% Cl 3s"], [24.7, 83.6, 2, "67% O 2s"], [36.2, 98.3, 6, "95% Lu 5p"], [66.8, 106.9, 2, "99% Lu 5s", "DFT's"], [156.5, 696.6, 10, "100% Lu 4d", "DFT's"], [333.2, 287.2, 6, "100% Lu 4p", "DFT's"], [513.1, 231.0, 2, "100% Lu 4s", "DFT's"], [520.3, 793.9, 2, "100% O 1s", "DFT's"]], "BEB_cross_section_Å²": {"10 eV": 0.0786, "12 eV": 0.774, "15 eV": 2.42, "20 eV": 4.67, "30 eV": 7.48, "50 eV": 9.82, "70 eV": 10.4, "100 eV": 10.3, "200 eV": 8.73, "500 eV": 5.72, "1000 eV": 3.78}, "its_peak": {"eV": 80, "Å²": 10.5}, "BEB_rate_coefficient_for_Maxwellian_electrons_m³_per_s": {"kT = 2 eV": 4e-16, "kT = 3 eV": 3e-15, "kT = 5 eV": 1.7e-14, "kT = 10 eV": 8e-14}, "agreement": "Its first level, at 9.42 eV, is 3% above ωB97M-V's vertical ionisation energy. Its peak is 11% above that on Hartree–Fock's levels, and its rate at kT = 3 eV is 18% above theirs."}, "in_ωB97M-V": {"dipole_moment_D": 7.5, "mean_polarisability_Å³": 7.67}, "atoms_in_ωB97X-D3(BJ)_Å": "Lu 0.000 0.000 0.000; O -0.271 -1.758 0.171; Cl 1.934 1.004 1.088", "run_times": ["ωB97X-D3(BJ) relaxations of a neutral species, with its vibrations, and its single points in four functionals and with spin–orbit coupling, and its ions at that structure, its Hartree–Fock orbitals and its dipole in small fields, in PySCF (3 atoms): 625 s on 4 vCPUs (AMD EPYC).", "ωB97X-D3(BJ) single points of a neutral and its cation, with the neutral's Hartree–Fock orbitals and G0W0 levels, in PySCF (3 atoms): 64 s on 4 vCPUs (AMD EPYC)."]}